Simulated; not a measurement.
{"material": "amorphous Al₅₅Ba₃₅B₁₀ oxide", "nominal_atomic_percent": {"Al": 23.66, "B": 4.3, "Ba": 15.05, "O": 56.99}, "how_its_cells_were_made": "The learned potential PET-MAD-S 1.6 cooled 6 melts of about 100 atoms (starting temperature 4000 to 4400 K) at 110 to 120 K/ps, with its pressure corrected to DFT's, to 45% of their starting temperature, and then to 300 K in a few ps. VASP, in r²SCAN+rVV10 without spin, then relaxed each glass's atoms and volume at 0 K. Springs kept the hot anions from pairing. So fast a quench leaves more disorder than a real glass has, and the composition may really crystallise or unmix.", "cell": "Number 2 of 6. One cell's values scatter about the glass's.", "atoms_in_the_cell": {"Al": 23, "B": 5, "Ba": 15, "O": 57}, "structure": {"method": "A learned potential's quench, last relaxed in r²SCAN+rVV10 by our DFT code.", "cubic_cell_side_angstrom": 11.454, "positions_angstrom": {"Al": [[4.84, 5.39, 0.05], [2.04, 7.45, 5.7], [1.89, 6.43, 8.09], [10.32, 0.08, 4.39], [3.22, 3.53, 9.56], [7.25, 1.2, 7.61], [6.84, 7.29, 4.25], [1.0, 1.32, 10.36], [9.68, 2.96, 5.27], [3.51, 11.05, 11.33], [6.32, 7.1, 1.31], [6.88, 6.75, 7.03], [0.2, 4.1, 2.93], [1.38, 6.86, 3.06], [5.33, 1.22, 4.81], [10.8, 1.48, 1.77], [10.34, 7.07, 8.67], [3.3, 0.66, 8.38], [7.49, 4.87, 2.26], [10.45, 0.9, 7.36], [8.03, 1.87, 3.14], [4.15, 6.97, 3.6], [3.26, 7.92, 0.92]], "B": [[5.57, 0.15, 9.66], [7.93, 9.3, 0.04], [8.14, 8.13, 9.5], [9.73, 3.84, 0.63], [7.69, 3.98, 6.97]], "Ba": [[9.8, 8.38, 2.16], [0.8, 9.86, 8.17], [4.34, 4.72, 6.28], [8.5, 9.67, 6.15], [4.63, 9.77, 6.18], [4.9, 8.24, 9.37], [9.0, 0.77, 10.57], [10.28, 6.2, 5.56], [2.05, 10.39, 3.17], [5.79, 10.5, 2.33], [1.84, 1.92, 5.24], [4.0, 2.75, 2.18], [1.12, 5.31, 0.03], [7.84, 4.9, 9.85], [11.43, 3.85, 8.48]], "O": [[4.71, 11.05, 8.71], [6.07, 6.61, 11.02], [1.65, 3.2, 2.79], [4.16, 11.41, 4.32], [3.4, 6.41, 0.05], [4.34, 2.66, 4.85], [1.61, 5.84, 6.42], [5.49, 6.19, 4.35], [3.56, 2.38, 8.3], [0.76, 7.7, 4.49], [2.49, 11.42, 7.04], [8.99, 10.01, 0.36], [1.7, 2.95, 10.35], [2.44, 0.27, 10.01], [0.03, 0.74, 3.24], [7.22, 8.62, 1.0], [2.83, 5.91, 3.24], [0.1, 5.82, 2.46], [9.12, 1.44, 4.54], [7.56, 6.65, 2.67], [5.24, 7.23, 7.11], [7.55, 7.68, 8.37], [8.49, 4.06, 5.89], [6.66, 0.84, 9.26], [2.76, 5.09, 8.82], [10.68, 2.45, 6.63], [9.68, 10.0, 3.92], [9.7, 5.54, 8.15], [10.68, 3.36, 1.57], [9.02, 1.31, 1.78], [3.43, 9.29, 11.33], [6.43, 1.23, 3.39], [10.85, 3.89, 4.42], [7.88, 7.09, 5.64], [6.27, 0.72, 6.26], [0.55, 6.7, 9.22], [2.41, 8.02, 7.4], [9.27, 7.57, 10.03], [8.73, 4.73, 0.97], [6.48, 8.97, 4.26], [6.84, 5.01, 7.33], [10.98, 11.29, 6.05], [7.65, 2.9, 7.82], [10.4, 8.27, 7.43], [5.24, 11.44, 10.98], [4.43, 3.88, 10.79], [0.04, 0.9, 0.29], [7.49, 9.18, 10.15], [11.35, 1.02, 8.93], [8.82, 0.39, 7.75], [3.29, 0.24, 1.45], [1.74, 8.04, 1.79], [5.86, 5.12, 1.52], [9.92, 3.51, 10.78], [4.72, 7.75, 2.03], [7.84, 3.58, 3.28], [3.34, 8.11, 4.68]]}}, "density": {"method": "The volume that VASP's r²SCAN+rVV10 gave after the learned potential's quench.", "known_error": "It was 4% from the measured density (root mean square) in 45 oxide glasses and dense films.", "g_per_cm3": 4.03}, "thermal_conductivity": {"method": "Calculated by the harmonic theory of Allen and Feldman, in r²SCAN+rVV10 without spin, by our plane-wave PAW DFT code. That relaxed the cell's atoms again at its volume, to 0.003 eV/Å, and found its force constants by perturbation theory, at 500 eV and Γ. They were interpolated to 4×4×4 wavevectors, with the long-ranged forces of the Born charges. A mode's diffusivity sums its couplings to the others by the heat flux, and we gave that sum's delta function a Gaussian's standard deviation of 1.2 meV, which is four spacings of the lower half of the modes. The modes have Bose–Einstein statistics, and the structure is frozen at every temperature. Anharmonicity, the long free paths of sound waves, any electrons' heat and a film's interfaces are left out.", "known_error": "It usually reads low, and it failed its check on films. For about 55 bulk oxide glasses at room temperature, it gave a median 0.8 of the measured value, and 0.65 to 1.1 for eight in ten. About a quarter of those were measured as diffusivities, which we multiplied by our own heat capacities. For 19 oxide and nitride films the median was 0.8 too, but that range was 0.5 to 1.6, and it predicted the changes between one laboratory's films no better than assuming none. In–Zn and In–Ga–Zn oxides read 0.45 to 0.75, and no oxide of Hf or Zr could be checked. Other temperatures are nearly unchecked, and the cold values can be much lower still, as Si₃N₄'s was at 100 K.", "at_300_k_w_per_m_k": 0.605, "along_x_y_and_z_at_300_k_w_per_m_k": [0.592, 0.542, 0.681], "by_temperature_w_per_m_k": {"100 K": 0.323, "150 K": 0.434, "200 K": 0.511, "250 K": 0.566, "300 K": 0.605, "400 K": 0.655, "500 K": 0.683, "600 K": 0.701}}, "dielectric_response": {"method": "Perturbation theory in r²SCAN+rVV10 by our DFT code, on a shifted 2×2×2 mesh, with the ions' part from the harmonic modes at Γ. One soft mode can dominate that part in a cell.", "known_error": "These weren't themselves checked against measurements. In 356 oxide cells both constants were a median 2% above those of a method in VASP, whose static constant erred by about 25% against measured oxides. That one was 1.6 to 1.8 times too high for five of nine films with much La or Zr, and only 0.4 to 0.6 of the four highest measured constants, those of Nb₂O₅, SrTa₂O₆, LaLuO₃ and a bismuth borate.", "electronic_dielectric_constant": 2.9, "static_dielectric_constant": 9.91, "mean_born_charges_e": {"Al": 2.54, "B": 2.11, "Ba": 2.61, "O": -1.9}}, "run_times": ["r²SCAN+rVV10 relaxation, perturbation theory with a field and Allen–Feldman sums in our DFT code (100 atoms): 436 s on 16 vCPUs (AMD EPYC)."]}